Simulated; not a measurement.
{"formula": "Zn2Si2AsP3", "space_group": "C2", "property": "Raman spectrum", "method": {"name": "harmonic modes at Γ, from force constants, Born charges and Raman tensors by perturbation theory in r²SCAN, with Placzek's formula for a powder's areas at 532 nm and 300 K, off resonance", "program": "The DFT code, with our own scripts for the modes, their symmetries and their areas", "known_error": "In our tests on 40 insulators, half of 110 measured Raman lines were met within 1.4%, and nine in ten within 7%; the line of largest area was the one that is measured strongest in 8 of 10 crystals (whose spectra we took from memory), and no efficiency was set against a measured one."}, "notes": ["Strongest means of largest area. Widths aren't calculated, and a narrow line may stand taller.", "Only a few kinds of bond are examined in naming a mode's motion, so it may also stretch others.", "The remaining notes are on the crystal's structure and ground state.", "The gap in r²SCAN is typically 20 to 30% too narrow, by our tests."], "caution": "Some of these results are doubtful; see the notes after them.", "values": {"lines_allowed_by_symmetry": 21, "strongest_line_cm-1": 331, "strongest_line_percent_of_area": 18, "strongest_line_efficiency_1e-9_per_cm_per_sr": 430, "total_efficiency_1e-9_per_cm_per_sr": 2400, "lines": [{"frequency_cm-1": 100, "symmetry": "B", "area_percent_of_strongest": 29, "kinetic_energy_and_motion": "Zn 66%, P 16%"}, {"frequency_cm-1": 102, "symmetry": "A", "area_percent_of_strongest": 19, "kinetic_energy_and_motion": "Zn 68%"}, {"frequency_cm-1": 130, "symmetry": "A", "area_percent_of_strongest": 67, "kinetic_energy_and_motion": "Zn 80%"}, {"frequency_cm-1": 138, "symmetry": "B", "area_percent_of_strongest": 16, "kinetic_energy_and_motion": "Zn 45%, As 26%, Si 19%"}, {"frequency_cm-1": 167, "symmetry": "B", "area_percent_of_strongest": 65, "kinetic_energy_and_motion": "Zn 29%, Si 28%, P 25%"}, {"frequency_cm-1": 184, "symmetry": "A", "area_percent_of_strongest": 88, "kinetic_energy_and_motion": "Zn 39%, P 30%, Si 29%"}, {"frequency_cm-1": 223, "symmetry": "A", "area_percent_of_strongest": 4, "kinetic_energy_and_motion": "As 41%, Zn 35%"}, {"frequency_cm-1": 235, "symmetry": "B", "area_percent_of_strongest": "<1", "kinetic_energy_and_motion": "As 65%, Zn 30%"}, {"frequency_cm-1": 250, "symmetry": "B", "area_percent_of_strongest": 2, "kinetic_energy_and_motion": "P 34%, Zn 34%, Si 26%"}, {"frequency_cm-1": 294, "symmetry": "A", "area_percent_of_strongest": 84, "kinetic_energy_and_motion": "P 54%, Si 22%"}, {"frequency_cm-1": 316, "symmetry": "B", "area_percent_of_strongest": 4, "kinetic_energy_and_motion": "P 74%"}, {"frequency_cm-1": 319, "symmetry": "A", "area_percent_of_strongest": 9, "kinetic_energy_and_motion": "P 81%, Zn 19%"}, {"frequency_cm-1": 331, "symmetry": "A", "area_percent_of_strongest": 100, "kinetic_energy_and_motion": "P 70%, Si 20%"}, {"frequency_cm-1": 334, "symmetry": "B", "area_percent_of_strongest": "<1", "kinetic_energy_and_motion": "P 80%"}, {"frequency_cm-1": 348, "symmetry": "B", "area_percent_of_strongest": 10, "kinetic_energy_and_motion": "P 74%"}, {"frequency_cm-1": 422, "symmetry": "A", "area_percent_of_strongest": 25, "kinetic_energy_and_motion": "Si 73%, P 21%; stretches Si–As"}, {"frequency_cm-1": 432, "symmetry": "B", "area_percent_of_strongest": 14, "kinetic_energy_and_motion": "Si 51%, P 43%; stretches Si–P and Si–As"}, {"frequency_cm-1": 456, "symmetry": "B", "area_percent_of_strongest": 3, "kinetic_energy_and_motion": "Si 60%, P 39%; stretches Si–P"}, {"frequency_cm-1": 457, "symmetry": "A", "area_percent_of_strongest": 7, "kinetic_energy_and_motion": "Si 61%, P 39%; stretches Si–P"}, {"frequency_cm-1": 476, "symmetry": "A", "area_percent_of_strongest": 2, "kinetic_energy_and_motion": "Si 55%, P 44%; stretches Si–P"}, {"frequency_cm-1": 484, "symmetry": "B", "area_percent_of_strongest": 2, "kinetic_energy_and_motion": "Si 51%, P 49%; stretches Si–P"}], "optical_modes_by_where_symmetry_allows_them": {"Raman and infrared": "10A + 11B"}, "mean_electronic_permittivity": 9.84}, "structure": {"cell": {"a": 11.868, "b": 5.424, "c": 5.442, "beta": 116.99}, "sites": [["Zn", "4c", 0.1287, 0, 0.8703], ["Si", "4c", 0.1268, 0.5136, 0.3822], ["As", "2a", 0, 0.2696, 0], ["P", "2b", 0, 0.7427, 0.5], ["P", "4c", 0.2499, 0.7595, 0.268]], "relaxed_in": "r²SCAN", "starting_structure": "a calculated one from the Materials Project"}, "ground_state": {"method": "r²SCAN", "program": "dft", "energy_above_hull_meV_per_atom": 4, "magnetic_order": "none"}, "notes_on_the_results": {"notes": ["The line at 184 cm⁻¹ is 88% as strong as the strongest, so a small error could make them change places.", "In the vibration at 331 cm⁻¹, with the largest move of an atom taken as 0.1 Å, the first-order changes of length include +0.02 to +0.03 Å for Si–P (2.26 to 2.27 Å long), +0.03 Å for Si–As (2.35 Å long) and −0.08 to +0.02 Å for Zn–P (2.36 to 2.37 Å long).", "For the three strongest lines, the sites with at least 15% of the kinetic energy are: P2 (70%) and Si (20%) in the A line at 331 cm⁻¹; Zn (39%), P2 (30%) and Si (29%) in the A line at 184 cm⁻¹; P1 (48%) and Si (22%) in the A line at 294 cm⁻¹. An element's sites are numbered in the structure's order.", "With a least direct gap of only 1.49 eV in r²SCAN, the Raman strengths are rough, and in our test a gap of 1.2 eV gave ZnO the wrong strongest line. They grow fast as a gap narrows, so any error in the gap shows in them, and a laser of 2.33 eV that is near the real gap, or above it, gives other strengths, by resonance.", "Polar modes are given at their transverse frequencies, with only the Raman area that is scattered within about 15 cm⁻¹ of those. Their longitudinal and oblique waves scatter at other frequencies, up to 505 cm⁻¹, and are left out of the lines, the total and the shares.", "A separate calculation of its harmonic spectrum, by frozen waves, found no imaginary mode at its own wavevectors."]}, "run_times": {"this_property": ["r²SCAN DFPT Γ-point phonons, permittivity and Born charges with their ground state (8 atoms, 128 k-points, further k-points of its own for the field's response): 2.2 min on 16 vCPUs (Intel Xeon).", "r²SCAN DFPT Raman tensors and χ⁽²⁾ with their ground state (8 atoms, 5×5×5 k-mesh, 9×9×9 k-mesh for the density and further k-points of its own for the field's response): 4.6 min on 16 vCPUs (AMD EPYC).", "Together these used 1.8 vCPU-hours."]}}